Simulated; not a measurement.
{"formula": "Al3BC3", "space_group": "P6_3cm", "property": "refractive index and optical absorption", "method": {"name": "r²SCAN by independent particles, moved to HSE06's gap, without excitons, local fields, phonons or spin–orbit coupling", "program": "dft", "known_error": "In our tests on 54 crystals with direct gaps over 1.2 eV, it missed the refractive index measured below the gap by 3% on average, while Abbe numbers were about a quarter too high, and absorption near the edge was often only half the measured."}, "notes": ["Local fields, which are strong in a molecule or a molecular ion, would lower the index most along its bonds, and can halve the birefringence.", "The onsets share the error of HSE06's gap. In our tests on 150 semiconductors to which it gave 1 to 4 eV, HSE06 missed the measured gap by 0.3 eV on average, and was up to about 1 eV too narrow in ionic ones.", "Coordinates of k are in the reciprocal axes of the conventional cell.", "The remaining notes are on the crystal's structure and ground state.", "The gap in r²SCAN is typically 20 to 30% too narrow, by our tests."], "structure": {"cell": {"a": 5.901, "c": 15.854}, "sites": [["Al", "2a", 0, 0, 0], ["Al", "4b", "1/3", "2/3", 0.0288], ["Al", "6c", 0.3201, 0, 0.1442], ["Al", "6c", 0.3474, 0, 0.8894], ["B", "2a", 0, 0, 0.2767], ["B", "4b", "1/3", "2/3", 0.2608], ["C", "2a", 0, 0, 0.186], ["C", "2a", 0, 0, 0.3665], ["C", "4b", "1/3", "2/3", 0.1702], ["C", "4b", "1/3", "2/3", 0.3512], ["C", "6c", 0.3331, 0, 0.0169]], "relaxed_in": "r²SCAN", "starting_structure": "a calculated one from the Alexandria database"}, "values": {"refractive_index_at_long_wavelengths": 2.44, "electronic_permittivity": 5.97, "refractive_index_at_589_nm": 2.55, "refractive_index_at_589_nm_by_polarisation": {"across c": 2.35, "along c": 2.91}, "birefringence_at_long_wavelengths": 0.475, "birefringence_at_589_nm": 0.564, "abbe_number": 18, "onset_of_direct_absorption_at_1_per_μm_eV": 3.54, "onset_above_band_gap_eV": 0.97, "onset_of_direct_absorption_at_10_per_μm_eV": 4.45, "direct_absorption_at_589_nm_per_μm": 0, "efficiency_of_an_ideal_solar_cell_0.5_μm_thick_by_direct_absorption_percent": 1.2}, "ground_state": {"method": "r²SCAN", "program": "dft", "energy_above_hull_meV_per_atom": 0, "magnetic_order": "none"}, "notes_on_the_results": {"notes": ["Every transition is moved up by 0.52 eV, which makes the least direct gap 3.12 eV, as in HSE06. The band gap in HSE06 is 2.58 eV, and without phonons nothing is absorbed between the two.", "The transition across r²SCAN's least direct gap, at a point near k = (0.29, 0.1, 0), is forbidden or nearly so: its Kane energy 2|p|²/m is under 0.01 eV. The first transition at that point whose mean Kane energy is 1 eV or more lies 1.60 eV higher.", "Direct absorption that is under 1 per μm, but can still matter in a thick piece, begins at the least direct gap of 3.12 eV.", "The polarisations' onsets lie close together: their spread, from where one reaches 1 per μm to where all do, is 0.04 eV.", "Up to 10 eV, the mean ε₂, smoothed, has peaks of 9.1 at 4.9 eV and 11 at 7.6 eV.", "Sunlight (AM1.5G) offers 5.3 mA/cm² above the band gap of 2.58 eV, of which a film 500 nm thick on a mirror, with no reflection at its front, absorbs 0.6 by direct transitions. With only the radiative loss of a perfect absorber with that gap, a film's efficiency would be 1.2%. With so indirect a gap a real film also absorbs with a phonon's help, as silicon does, and could be far more efficient."]}, "run_times": {"this_property": ["HSE06 single point with band energies (42 atoms, 32 k-points, bands at 2 k-points): 53 s on 16 vCPUs (AMD EPYC).", "r²SCAN single point with independent-particle optics, 2 runs (42 atoms, 50 k-points): 35 s (1 k-point for the optics, 62 empty bands) and 12 min (110 empty bands) on 4 vCPUs (AMD EPYC).", "Together these used 65 vCPU-minutes."]}}